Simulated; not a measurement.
{"formula": "Ga3AlN4", "space_group": "Pm", "property": "point defect", "of": {"defect": "Si on Ga's site", "site": ["Ga", "1b", 0.0001, 0.5, 0.4964]}, "method": {"name": "DD-RSH-CAM supercell at one k-point, with the atoms held where r²SCAN left them after a search in PBEsol, and corrected for its size", "program": "VASP 6.6.1, with our DFT code for the band gap and the permittivities, and pydefect 0.10.1 for the correction", "known_error": "Seventeen donors' levels were 0.19 eV from measured ones on average, but the six deeper than 0.1 eV were 0.4 off and the worst 1.7."}, "notes": ["Only the nearest neighbours are listed, so longer bonds may be left out.", "A shallow level's depth isn't the hybrid's own, since the model takes its mass and permittivity from the study in r²SCAN.", "The remaining notes are on the crystal's structure and ground state.", "The gap in r²SCAN is typically 20 to 30% too narrow, by our tests."], "caution": "Some of these results are doubtful; see the notes after them.", "structure": {"cell": {"a": 5.139, "b": 3.163, "c": 5.477, "beta": 90.04}, "sites": [["Ga", "1a", 0, 0, 0], ["Ga", "1a", 0.4994, 0, 0.6653], ["Ga", "1b", 0.0001, 0.5, 0.4964], ["Al", "1b", 0.4987, 0.5, 0.1642], ["N", "1a", 0.3819, 0, 0.0055], ["N", "1a", 0.879, 0, 0.6653], ["N", "1b", 0.3798, 0.5, 0.4909], ["N", "1b", 0.8675, 0.5, 0.1642]], "relaxed_in": "r²SCAN", "starting_structure": "a calculated one from the Materials Project"}, "values": {"host_band_gap_eV": 4.25, "stable_charges": [1, 0], "transition_levels": [{"charges": "+1/0", "above_valence_band_eV": 4.22, "below_conduction_band_eV": 0.04, "kind": "shallow donor"}]}, "ground_state": {"method": "r²SCAN", "program": "our DFT code", "energy_above_hull_meV_per_atom": 4, "magnetic_order": "none"}, "notes_on_the_results": {"notes": ["Charges from +1 to −1 were calculated, in a supercell of 64 atoms whose images lie 9.8 Å apart. There, at one mean-value k-point, away from Γ, VASP relaxed eleven defect structures with PBEsol, and then, with r²SCAN, the best at each charge that the defect held. A relaxation stops, often at its first step in the second functional, once it is predicted to gain under 4 meV more in the first or 8 meV in the second, and that gain is counted. One that runs out of steps may have up to 50 meV left. The size correction (after Kumagai and Oba) uses a static permittivity of 9.0 to 10.1 by axis. Of three sites it is on the one that is lowest at a charge of +1, by 0.10 and 0.23 eV in PBEsol. Its other charges were started only there, and on another site its levels may differ.", "VASP then ran DD-RSH-CAM on two of the defect's structures and on the perfect cell, with the atoms held. Those are the states that were stable in r²SCAN or might become so, and the hybrid hasn't tested any other charge. The valence-band top is the perfect cell's highest level, moved by r²SCAN's step from its k-point to the true top, and the gap of 4.3 eV is DD-RSH-CAM's by our DFT code. DD-RSH-CAM's share of exact exchange falls from 100% at short range to 20% at long range, which is the inverse of the crystal's electronic permittivity, and is half way between at 0.3 Å.", "As the Fermi level rises through the gap, the defect's charge goes from +1 to 0. (+1/0) is shallow: no deeper state of its electron was found, and a hydrogen-like model with a calculated band mass of 0.23 free-electron masses binds it by roughly 0.035 eV. No negative state was found to be stable in the gap.", "Counting from the valence-band top, the study from r²SCAN's energies, in HSE06's gap of 3.7 eV, has (+1/0) shallow, about 0.035 eV from the conduction-band bottom by a hydrogen-like model.", "At a charge of +1, it has 4 N at 1.78 Å, where Ga had 4 N at 1.94 Å.", "In DD-RSH-CAM some of the charge is in a band at a charge of 0, so that state is left out.", "These further numbers aren't settled. A state at a charge of 0 isn't counted, since some of the charge is in a band. If it is counted, then by DD-RSH-CAM's own states, at +1 and 0, (+1/0) lies 0.62 eV inside the conduction band. The energy of so spread an electron depends on the cell. At its one k-point, the perfect crystal's lowest empty level lies 1.31 eV above the conduction-band bottom, and the electron gains up to 0.40 eV by exchange with itself.", "The remaining notes are on the crystal's structure and ground state.", "An estimate puts this formula's other structure higher. It rests on a stored DFT result in our DFT code's r²SCAN."]}, "run_times": {"this_property": ["Our DFT code, r²SCAN DFPT permittivity and Born charges with their ground state (8 atoms, 168 k-points, further k-points of its own for the field's response): 1.9 min on 4 vCPUs (AMD EPYC 7571).", "Our DFT code, RPA@r²SCAN dielectric matrix at one q-point with its ground state (8 atoms, 4 k-points, 799 empty bands, 150 eV screening cutoff): 26 s on 4 vCPUs (Intel Xeon).", "Our DFT code, DD-RSH-CAM single point (8 atoms, 108 k-points): 16 s on 16 vCPUs (AMD EPYC).", "Our DFT code, DD-RSH-CAM's screened stand-in single point with band energies (8 atoms, 108 k-points, bands at 1 k-point): 38 s on 16 vCPUs (AMD EPYC).", "Our DFT code, r²SCAN single point (8 atoms, 90 k-points): 5 s on 4 vCPUs (AMD EPYC 9R45).", "Our DFT code, HSE06 single point with band energies (8 atoms, 108 k-points, bands at 1 k-point): 26 s on 16 vCPUs (Intel Xeon).", "Our DFT code, r²SCAN single point with band energies (8 atoms, 216 k-points, bands at 4 k-points): 6 s on 4 vCPUs (AMD EPYC 9R45).", "Our DFT code, r²SCAN DFPT Γ-point phonons, permittivity and Born charges with their ground state (8 atoms, 168 k-points, further k-points of its own for the field's response): 50 s on 4 vCPUs (Intel Xeon Platinum 8488C).", "pydefect, finite-size charge corrections, 11 runs: 2 to 3 s each on 4 vCPUs, summing to 23 s.", "Its runs, timed or not, include those on the perfect crystal, and the semilocal search for the defect's structures."]}}